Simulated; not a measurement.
{"formula": "CsH2F", "space_group": "Pmmn", "property": "Bader charges", "method": {"name": "r²SCAN+rVV10, with Bader's analysis of the density", "program": "our DFT code", "known_error": "In our tests on over 100 crystals, our DFT code's and VASP's mean charges of an element differed by 0.01 e in the median, and by about 0.3 e at most, in perchlorates, where our DFT code's match a calculation with all the electrons."}, "notes": ["A Bader charge is not an oxidation state: in a salt it's usually smaller, and in an alloy it also counts how the atoms share the space.", "Our own script averages the atoms' charges, and gives any maximum of the density on a bond between two like atoms of a non-metal or metalloid to those atoms.", "The remaining notes are on the crystal's structure and ground state.", "The gap in r²SCAN+rVV10 is typically 20 to 30% too narrow, by our tests."], "values": {"mean_charges_e": {"Cs": 0.89, "H": 0.0, "F": -0.89}, "mean_basin_volumes_Å3": {"Cs": 35.2, "H": 9.2, "F": 18.8}}, "structure": {"origin_choice": 2, "cell": {"a": 4.094, "b": 4.217, "c": 8.407}, "sites": [["Cs", "2a", 0.25, 0.25, 0.1764], ["H", "4f", 0.659, 0.25, 0.5273], ["F", "2a", 0.25, 0.25, 0.8306]], "relaxed_in": "r²SCAN+rVV10", "starting_structure": "a calculated one from the Open Quantum Materials Database"}, "ground_state": {"method": "r²SCAN+rVV10", "program": "our DFT code", "energy_above_hull_meV_per_atom": 35, "magnetic_order": "none"}, "run_times": {"this_property": ["Our DFT code, r²SCAN+rVV10 single point with Bader charges (8 atoms, 294 k-points): 17 s on 4 vCPUs (Intel Xeon)."]}}